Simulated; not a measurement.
{"formula": "Cu2ZnGeSe4", "space_group": "I-4", "property": "surface energy and band edges", "of": {"face": "(1 0 1)", "terminations": ["Se, with Zn at 0.64 Å, Se at 1.29 Å and Ge at 1.89 Å beneath it as cut", "Cu, with Se at 0.65 Å beneath it as cut"]}, "method": {"name": "r²SCAN on a slab", "program": "dft"}, "notes": ["The cut breaks 8.6 Cu–Se (2.39 to 2.42 Å) and 2.9 Zn–Se (2.45 Å) bonds per nm², for the two new faces together.", "The slab's two sides differ, so its energy and stress are their means, and any pair of numbers is in the order of the terminations.", "The slab is bare and stoichiometric. A learned potential (PET-OMat) chose its cut.", "The remaining notes are on the crystal's structure and ground state.", "r²SCAN puts Cu's and Ag's filled d levels too high, so such a compound's gap is typically 0.6 to 1.1 eV too narrow, and can close."], "caution": "Some of these results are doubtful; see the notes after them.", "structure": {"cell": {"a": 5.599, "c": 11.109}, "sites": [["Cu", "2a", 0, 0, 0], ["Cu", "2c", 0, 0.5, 0.25], ["Zn", "2b", 0, 0, 0.5], ["Ge", "2d", 0, 0.5, 0.75], ["Se", "8g", 0.2462, 0.2452, 0.1256]], "relaxed_in": "r²SCAN", "starting_structure": "a calculated one from the Open Quantum Materials Database", "slab": {"atoms": 32, "thickness_A": 20.0, "surface_cell": {"a": 5.6, "b": 6.82, "gamma": 114.2}}}, "values": {"mean_surface_energy_J_per_m2": null, "ionisation_energy_eV": null, "electron_affinity_eV": null}, "ground_state": {"method": "r²SCAN", "program": "dft", "energy_above_hull_meV_per_atom": 3, "magnetic_order": "none"}, "notes_on_the_results": {"notes": ["As cut, the slab seems to have an electric field inside, from a polar cut or from charge that passes between its sides, and it wasn't relaxed. Another termination of this face needn't have one. Such a field tilts a slab's levels, and makes its energy depend on its thickness. So its figures are unreliable, and none is given as a value."], "on_the_method": {"known_error": "None applies, since it gives no value."}}, "run_times": {"this_property": ["The learned potential PET-OMat, first guess at the structure, which DFT may not use (8 atoms): 9 s on 4 vCPUs (AMD EPYC).", "The learned potential PET-OMat, screening and relaxations of candidate slabs, 5 runs (at most 128 atoms): from 41 s (1 face) to 2.6 min (14 faces) on 16 vCPUs, summing to 6.5 min.", "r²SCAN single point, 27 runs: from 13 s (8 atoms, 255 k-points) to 6.5 min (64 atoms, 40 k-points, cell with vacuum) on 16 vCPUs, summing to 56 min.", "r²SCAN single point, 5 runs: from 30 s (8 atoms, 225 k-points) to 48 s (8 atoms, 220 k-points) on 4 vCPUs (AMD EPYC), summing to 3.4 min.", "r²SCAN relaxation in a fixed cell, 6 runs (cell with vacuum): from 53 s (24 atoms, 16 k-points, 6 steps) to 3.5 min (72 atoms, 21 k-points, 5 steps) on 16 vCPUs (AMD EPYC), summing to 12 min.", "HSE06 single point with band energies (8 atoms, 5×5×5 k-mesh, bands at 1 k-point): 38 s on 16 vCPUs (AMD EPYC).", "r²SCAN single point with band energies, 2 runs (8 atoms, bands at 1 k-point): 13 s (5×5×5 k-mesh) and 14 s (128 k-points) on 4 vCPUs (AMD EPYC).", "HSE06 single point, 2 runs (cell with vacuum): 90 s (24 atoms, 9 k-points) and 14 min (48 atoms, 8 k-points) on 16 vCPUs (AMD EPYC).", "Together these used 24 vCPU-hours.", "These runs were for 7 cuts of its faces together."]}}